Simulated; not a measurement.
{"formula": "BH3Se", "space_group": "Pmc2_1", "property": "effective masses", "method": {"name": "r²SCAN+rVV10 without spin–orbit coupling or phonons, as the bare bands' conductivity masses, averaged over each edge's carriers at 300 K", "program": "The DFT code and BoltzTraP2 26.3.1", "known_error": "In our tests against HSE06 with spin–orbit coupling, r²SCAN's mean masses were 8% off for the electrons of 12 semiconductors and 13% off for the holes of nine, which were mostly too light."}, "notes": ["A carrier's mass is the harmonic mean over directions.", "The distance to the next band is the least at one k-point, among the states within 0.1 eV of the edge.", "Coordinates of k are in the reciprocal axes of the conventional cell.", "The remaining notes are on the crystal's structure and ground state.", "The gap in r²SCAN+rVV10 is typically 20 to 30% too narrow, by our tests."], "caution": "Some of these results are doubtful; see the notes after them.", "structure": {"cell": {"a": 3.262, "b": 6.983, "c": 5.451}, "sites": [["B", "2a", 0, 0.2073, 0], ["H", "2a", 0, 0.0363, 0.0068], ["H", "2a", 0, 0.2926, 0.1905], ["H", "2b", 0.5, 0.4895, 0.8397], ["Se", "2b", 0.5, 0.2829, 0.7834]], "relaxed_in": "r²SCAN+rVV10", "starting_structure": "a calculated one from the Open Quantum Materials Database"}, "values": {"electron_mass_mₑ": 0.49, "electron_masses_by_direction_mₑ": {"along a": 0.26, "along c": 0.78, "along b": 1.1}, "electron_density_of_states_mass_mₑ": 1.4, "effective_density_of_conduction_states_at_300_K_per_cm3": 4.2e+19, "conduction_bottom_at": "near k = (0, 0.01, 0.47)", "distance_to_the_next_conduction_band_eV": 0.0, "hole_mass_mₑ": 1.9, "hole_masses_by_direction_mₑ": {"along c": 0.83, "along a": 3.0, "along b": 29}, "hole_density_of_states_mass_mₑ": 7.6, "effective_density_of_valence_states_at_300_K_per_cm3": 5.3e+20, "valence_top_at": "near k = (0, 0.01, 0.47)", "distance_to_the_next_valence_band_eV": 0.0}, "ground_state": {"method": "r²SCAN+rVV10", "program": "dft", "energy_above_hull_meV_per_atom": 9, "magnetic_order": "none"}, "notes_on_the_results": {"notes": ["Two bands meet at the conduction bottom, to within 5 meV.", "A check of the slopes at some points suggests that the interpolation makes the holes about 10% too heavy.", "The remaining notes are on the crystal's structure and ground state.", "The crystal's relaxation began in space group P2_1 with 10 atoms in the primitive cell, and ended within 0.03 Å of the higher symmetry of space group Pmc2_1.", "The crystal lies 9 meV per atom above another structure of this formula, one from Alexandria in space group Pmc2_1 too but with its atoms arranged differently."]}, "run_times": {"this_property": ["r²SCAN+rVV10 single point with band energies, 5 runs (10 atoms, 72 k-points): from 5 s (bands at 130 k-points) to 13 s (bands at 320 k-points) on 16 vCPUs, summing to 39 s.", "r²SCAN+rVV10 single point with band energies (10 atoms, 72 k-points, bands at 2 k-points): 6 s on 4 vCPUs (Intel Xeon).", "BoltzTraP2, band interpolation and Boltzmann transport (10 atoms, 6 bands, 634 irreducible k-points): 11 s on 4 vCPUs (Intel Xeon).", "Together these used 12 vCPU-minutes."]}}